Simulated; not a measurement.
{"formula": "Ca2RhIr3Ge4", "space_group": "P-4m2", "property": "optical response and colour of a metal", "method": {"name": "r²SCAN", "program": "dft", "known_error": "In our tests on 21 metals, its reflectance near 633 nm missed the measured one by 4 percentage points in the median, but by 19 to 28 in copper, TiN and AuAl₂, and in an earlier test by 38 in VN."}, "notes": ["The spectrum is that of independent particles, without local fields or spin–orbit coupling. The free electrons' damping isn't calculated, but taken as 0.1 eV. The transitions between bands are smeared by 0.1 eV, and their lifetimes, which would smooth peaks and dips, are left out.", "A reflectance is a flat surface's at normal incidence, and the colour is that of its mirror reflection in daylight. They and ε are means over polarisations. The film is free-standing and has that mean ε, and the sunlight is AM1.5G. The sphere is far smaller than the wavelength, and a value for a range is a mean over photon energy.", "The lowest plasmon is taken as the first energy at which ε₁ rises through zero with an ε₂ under 2, or under 5 if that zero is sharp. The strongest peak of energy loss can lie far higher. Over 8 eV ε₁ often grazes zero, so the plasmon can be many eV wide, and another zero could have counted. Its energy hasn't been tested against measurement."], "structure": {"cell": {"a": 4.21, "c": 10.124}, "sites": [["Ca", "2g", 0, 0.5, 0.2494], ["Rh", "1a", 0, 0, 0], ["Ir", "1b", 0.5, 0.5, 0], ["Ir", "2g", 0, 0.5, 0.6294], ["Ge", "1c", 0.5, 0.5, 0.5], ["Ge", "1d", 0, 0, 0.5], ["Ge", "2g", 0, 0.5, 0.8724]], "relaxed_in": "r²SCAN", "starting_structure": "a calculated one from the Alexandria database"}, "values": {"unscreened_plasma_energy_of_free_electrons_eV": 3.93, "least_unscreened_plasma_energy_over_polarisations_eV": 2.09, "polarisation_of_plasmon_and_onset": "across c", "lowest_plasmon_eV": 18.44, "interband_onset_eV": null, "reflectance_percent": {"450 nm": 49, "550 nm": 55, "633 nm": 61, "650 nm": 62}, "permittivity_at_633_nm": {"ε1": -7.2, "ε2": 16}, "interband_ε2": {"0.5 eV": 60, "0.75 eV": 54, "1 eV": 37, "1.25 eV": 30, "1.5 eV": 30, "2 eV": 15, "3 eV": 9.6, "5 eV": 5.5}, "plasmonic_quality_−ε1/ε2_at_633_nm": 0.46, "colour_CIELAB": {"L*": 79, "a*": 3, "b*": 6, "C*": 6}, "sunlight_absorbed_by_an_opaque_piece_percent": 39, "daylight_through_a_10_nm_film_percent": 31, "width_of_hyperbolic_range_eV": 0.0, "absorption_of_a_small_sphere_in_water_um2_per_um3": {"400 to 700 nm": 21, "700 to 1350 nm": 5.1}, "mean_interband_ε2_from_800_to_2500_nm": 41}, "ground_state": {"method": "r²SCAN", "program": "dft", "energy_above_hull_meV_per_atom": 44, "magnetic_order": "none"}, "notes_on_the_results": {"notes": ["The free electrons' plasma energy is 3.93 eV (4.6 across c and 2.1 along c). The plasmon is given for light polarised across c, where the crystal conducts best. That polarisation's ε₁ first rises through zero at 3.59 eV, but with an ε₂ of 7.5 that is too damped to count as a plasmon. The lowest zero that is sharp, or has little loss, is the plasmon at 18.44 eV.", "Up to 8 eV, the mean ε₂ of the transitions between bands has a local peak of 7.1 at 7.0 eV. For light polarised across c, the ε₂ of the transitions between bands is already over 1 at 0.3 eV, the lowest energy that is looked at, so no onset is given. A clear window, in which it stays under 1 just above the plasmon, is looked for only where the plasmon lies under 5 eV.", "At 633 nm, by axis, ε is −3.0 + 17i across c and −16 + 13i along c. Depending on the polarisation, it reflects 55% across c and 75% along c, a contrast of 20 points.", "The absorption of a small sphere of it in water has no strong, clear peak between 0.5 and 5 eV, but rises to 55 μm² per μm³ by 5 eV. The sphere's plasmon needs ε₁ near −3.5 and a small ε₂.", "From 0.3 eV, the lowest energy that is looked at, to 1.05 eV, ε₁ is negative for one polarisation and positive for another, and that is the widest of several such stretches. But to count as hyperbolic it has to be larger in size than ε₂ in both, and no such range is 0.05 eV wide. Within that stretch it comes nearest at 0.40 eV, where ε is −78 + 75i across c and 34 + 92i along c."]}, "run_times": {"this_property": ["r²SCAN single point with independent-particle optics (10 atoms, 300 k-points, 75-point k-mesh for the optics, 159 bands, k·p interpolation between the k-points): 76 s on 4 vCPUs (AMD EPYC)."]}}